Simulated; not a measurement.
{"fragment": "H", "formula": "H", "covered_by": "CH2CHCH2*, 3 in the cell, or 2.9 a nm²", "face": "Ru(0001)", "about": "Part of a network of reactions for the thermal atomic layer deposition of Ru on itself. The slab was cut from the crystal at rev-vdW-DF2's lattice (a = 2.711, c = 4.276 Å), and is 6.4 Å thick, with its lowest 50% of atoms held. In rev-vdW-DF2's tests of this slab with Cl, CO and an adatom, a finer k-mesh than the energies' moved an energy of adsorption by up to 0.01 eV (0.5%), a wider cell (where the site was the same) by 0.01 eV (0.6%), and more held layers by 0.07 eV (3.3%), where the percentages are of those energies' mean size.", "method": "Plane-wave PAW DFT in our DFT code. rev-vdW-DF2 made the structures and vibrations, from starts that learned potentials proposed, and r²SCAN+rVV10, optB88-vdW and RPBE are single points on those structures. optB88-vdW is close kin to rev-vdW-DF2, so their agreement shows little. RPBE has no dispersion, so it binds large fragments too weakly, to the slab and to each other. A star marks what is adsorbed. Energies are electronic, with no zero-point energy unless they say so. PET-MAD ran with D3 dispersion. The slab is Ru64, with its lowest 32 atoms held, in a cell of 1.02 nm² by 22.5 Å, with a dipole correction. Its k-mesh is 2×2 shifted for structures and 3×3 shifted for energies, which are extrapolated from a Gaussian smearing of 0.2 eV. Each energy had a search for lower electronic states. rev-vdW-DF2's also tested for a magnet, and the other methods have spin only where it found one. In a bond or a structure the slab's atoms are marked (s) and the layer's (l), and z is from the slab's highest atom under the layer alone. Atoms count as bonded within 1.22 times the sum of their covalent radii plus 0.1 Å, and hollows of different stacking aren't told apart. Wavenumbers are with the slab held still, so by the reduced mass the stretch of a bond to one of its atoms is too low, by up to about half where that atom is much the lighter. The layer is held still too, so the stretch of a heavy atom's bond to one of its light atoms can be several times too low. The layer's copies are spectators, and whatever the equation names is added to them. Every structure has that same count, which stay whole on the slab but are arranged anew, and its energy is taken against the layer alone, as its own search arranged it, which needn't be the lowest way. What is added can squeeze the spectators into the rest of a small cell, which can cost more than on a wide face at this coverage. Only a metal atom that is added, bare or in a complex, may bond to spectators, and not if one of its ligands is their like. Any other bond to one counts as another species, and so as another step. Whether such a layer would form, or last at a process's temperature, isn't tested here.", "the_layer_alone_in_rev-vdW-DF2": {"copies_by_their_bonds": {"C to 1 Ru (×3)": 2, "C to 1 Ru; C to 2 Ru (×2)": 1}}, "known_errors": ["Against 9 binding energies of H, O and small molecules on Ru, Rh and Ir, derived from measurements, the mean absolute error was 0.33 eV (29% of the mean size) in rev-vdW-DF2, 0.49 (43%) in r²SCAN+rVV10, 0.33 (29%) in optB88-vdW and 0.29 (25%) in RPBE. In rev-vdW-DF2, all of them were too strong. RPBE's error is mostly that of NH₃ and two alkanes, which it binds too weakly or not at all. In rev-vdW-DF2, 7 differences between them of over 0.2 eV (0.61 on average) were 25% off, and 100% had the right sign. So rev-vdW-DF2 missed our pass mark (0.2 eV and 25%, with differences under 50% off and 85% right in sign). Trends between faces are barely tested. No measured case had a halogen, a precursor or a large ligand, or was on Mo or a compound.", "That check is of clean faces. Among spectators only two values were checked, water's binding among O on Ru and CO's barrier to burning among O on Rh (with 0.44 of a layer, against the measured 0.5), and the mean absolute error was 0.18 eV (20% of the mean size) in rev-vdW-DF2, 0.33 (37%) in r²SCAN+rVV10, 0.18 (21%) in optB88-vdW and 0.27 (30%) in RPBE. These are too few for a pass.", "A lower arrangement may exist. A fragment that is no step's reactant has seldom had such a start.", "Of 161 random states and tops on covered faces, a search twice as long from another seed found one lower by over 0.1 eV for 29 (18%), by 1.12 eV at most, and only a higher one for 25. It found one for 1 of the 2 that had none.", "In 14 random cases with no spin in the narrower cells, VASP's r²SCAN+rVV10 gave the saddles' heights over their two ends within 0.008 eV of this program's on average (1.0% of their mean size), and 0.04 eV at worst."], "search": "The learned potential PET-MAD relaxed 72 starts, and then 32 changes to the lowest. Some were set aside, as it bonded to a spectator (5 starts); a spectator broke up (2 starts). Another learned potential relaxed the lowest again. DFT relaxed 4 of the proposed structures.", "reaction": "0.5 H2(g) → H*", "its_energy_eV": {"covered": {"rev-vdW-DF2": -0.59, "r²SCAN+rVV10": -0.72, "optB88-vdW": -0.5, "RPBE": -0.34, "range": "0.38 eV, 71% of their mean size (0.22 eV without RPBE)", "signs": "agree"}, "clean": {"rev-vdW-DF2": -0.62, "r²SCAN+rVV10": -0.73, "optB88-vdW": -0.56, "RPBE": -0.47}}, "rise_from_the_clean_face_eV": {"rev-vdW-DF2": 0.03, "r²SCAN+rVV10": 0.01, "optB88-vdW": 0.05, "RPBE": 0.14, "range": "0.13 eV, of values near zero (0.04 eV without RPBE)", "signs": "too near zero to tell"}, "in_rev-vdW-DF2": {"bonded": "H to 3 Ru", "bonded_on_the_clean_face": "H to 3 Ru", "bonds_to_the_slab_Å": {"H1–Ru(s)": [1.85, 1.89, 1.99]}, "bader_charge_e": -0.27, "work_function_eV": {"the_layer_alone": 3.92, "with_it": 3.92}, "wavenumbers_cm-1": "614 855 1177", "to_the_nearest_spectators_Å": ["H1–H(l) 2.36", "H1–H(l) 3.57", "H1–H(l) 3.78"], "structure_Å": "H1 0.00 0.00 1.05; Ru(s) -1.36 0.70 -0.06; Ru(s) 0.04 -1.66 -0.05; Ru(s) 1.32 0.69 -0.05; H(l) -0.46 -2.04 2.13; H(l) -1.71 2.75 2.56; H(l) 3.41 0.25 2.66"}, "run_times": ["a search for a fragment's layers with the learned potential PET-MAD (136 atoms): 3,846 s on 16 vCPUs (AMD EPYC).", "anneals by molecular dynamics, and relaxations with a learned potential, and not DFT (88 atoms): 125 s on one shared H100.", "relaxations with a learned potential, and not DFT, 2 runs (88 to 89 atoms): 2 s each on one shared H100.", "rev-vdW-DF2 relaxation of a slab in our DFT code, 8 runs (88 to 89 atoms): 64 to 543 s each on 16 vCPUs (AMD EPYC, Intel Xeon).", "rev-vdW-DF2 single point on a slab in our DFT code, with a search for lower electronic states, 4 runs (88 to 89 atoms): 33 to 953 s each on 16 vCPUs (AMD EPYC, Intel Xeon).", "a search for a fragment's poses with the learned potential PET-MAD (65 atoms): 41 s on 16 vCPUs (AMD EPYC).", "a search for a fragment's poses among spectators with the learned potential PET-MAD (89 atoms): 410 s on 16 vCPUs (Intel Xeon).", "r²SCAN+rVV10 single point on a slab in our DFT code, with a search for lower electronic states, 2 runs (88 to 89 atoms): 128 to 179 s each on 16 vCPUs (AMD EPYC, Intel Xeon).", "optB88-vdW single point on a slab in our DFT code, with a search for lower electronic states, 2 runs (88 to 89 atoms): 77 to 106 s each on 16 vCPUs (Intel Xeon).", "RPBE single point on a slab in our DFT code, with a search for lower electronic states, 2 runs (88 to 89 atoms): 38 to 78 s each on 16 vCPUs (AMD EPYC, Intel Xeon).", "rev-vdW-DF2 force constants of an adsorbate by finite differences in our DFT code (89 atoms): 73 s on 16 vCPUs (AMD EPYC)."]}